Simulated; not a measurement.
{"formula": "La2NiPt3Al4", "space_group": "P-4m2", "property": "optical response and colour of a metal", "method": {"name": "r²SCAN", "program": "dft", "known_error": "In our tests on 21 metals, its reflectance near 633 nm missed the measured one by 4 percentage points in the median, but by 19 to 28 in copper, TiN and AuAl₂, and in an earlier test by 38 in VN."}, "notes": ["The spectrum is that of independent particles, without local fields or spin–orbit coupling. The free electrons' damping isn't calculated, but taken as 0.1 eV. The transitions between bands are smeared by 0.1 eV, and their lifetimes, which would smooth peaks and dips, are left out.", "A reflectance is a flat surface's at normal incidence, and the colour is that of its mirror reflection in daylight. They and ε are means over polarisations. The film is free-standing and has that mean ε, and the sunlight is AM1.5G. The sphere is far smaller than the wavelength, and a value for a range is a mean over photon energy.", "r²SCAN misplaces the f levels of La, so the transitions from or to them are unreliable.", "The lowest plasmon is taken as the first energy at which ε₁ rises through zero with an ε₂ under 2, or under 5 if that zero is sharp. The strongest peak of energy loss can lie far higher. Over 8 eV ε₁ often grazes zero, so the plasmon can be many eV wide, and another zero could have counted. Its energy hasn't been tested against measurement."], "structure": {"cell": {"a": 4.345, "c": 10.127}, "sites": [["La", "2g", 0, 0.5, 0.2444], ["Ni", "1a", 0, 0, 0], ["Pt", "1b", 0.5, 0.5, 0], ["Pt", "2g", 0, 0.5, 0.6334], ["Al", "1c", 0.5, 0.5, 0.5], ["Al", "1d", 0, 0, 0.5], ["Al", "2g", 0, 0.5, 0.8824]], "relaxed_in": "r²SCAN", "starting_structure": "a calculated one from the Alexandria database"}, "values": {"unscreened_plasma_energy_of_free_electrons_eV": 4.23, "least_unscreened_plasma_energy_over_polarisations_eV": 2.67, "polarisation_of_plasmon_and_onset": "across c", "lowest_plasmon_eV": 13.9, "interband_onset_eV": null, "reflectance_percent": {"450 nm": 48, "550 nm": 57, "633 nm": 57, "650 nm": 57}, "permittivity_at_633_nm": {"ε1": -4.9, "ε2": 15}, "interband_ε2": {"0.5 eV": 74, "0.75 eV": 50, "1 eV": 36, "1.25 eV": 19, "1.5 eV": 19, "2 eV": 14, "3 eV": 7.8, "5 eV": 7.5}, "plasmonic_quality_−ε1/ε2_at_633_nm": 0.33, "colour_CIELAB": {"L*": 79, "a*": 0, "b*": 8, "C*": 8}, "sunlight_absorbed_by_an_opaque_piece_percent": 38, "daylight_through_a_10_nm_film_percent": 33, "width_of_hyperbolic_range_eV": 0.0, "absorption_of_a_small_sphere_in_water_um2_per_um3": {"400 to 700 nm": 24, "700 to 1350 nm": 6.1}, "mean_interband_ε2_from_800_to_2500_nm": 36}, "ground_state": {"method": "r²SCAN", "program": "dft", "energy_above_hull_meV_per_atom": 45, "magnetic_order": "none"}, "notes_on_the_results": {"notes": ["The free electrons' plasma energy is 4.23 eV (4.8 across c and 2.7 along c). The plasmon is given for light polarised across c, where the crystal conducts best. That polarisation's ε₁ first rises through zero at 3.24 eV, but with an ε₂ of 6.5 that is too damped to count as a plasmon. The lowest zero that is sharp, or has little loss, is the plasmon at 13.90 eV.", "Up to 8 eV, the mean ε₂ of the transitions between bands has local peaks of 9.3 at 3.5 eV and 8.7 at 4.7 eV. For light polarised across c, the ε₂ of the transitions between bands is already over 1 at 0.3 eV, the lowest energy that is looked at, so no onset is given. A clear window, in which it stays under 1 just above the plasmon, is looked for only where the plasmon lies under 5 eV.", "At 633 nm, depending on the polarisation, it reflects 55% across c and 61% along c, a contrast of 6 points.", "Between 0.5 and 5 eV, a small sphere of it in water absorbs with its most prominent peak at 3.11 eV, where its cross-section for each volume is 43 μm² per μm³ and ε is −2.0 + 6.6i for the polarisation that absorbs most. By 5 eV that cross-section has risen further, to 64. The sphere's plasmon needs ε₁ near −3.5 and a small ε₂.", "From 5.77 eV to 6.28 eV, ε₁ is negative for one polarisation and positive for another, and that is the widest of several such stretches. But to count as hyperbolic it has to be larger in size than ε₂ in both, and no such range is 0.05 eV wide. Within that stretch it comes nearest at 6.00 eV, where ε is 0.49 + 5.9i across c and −1.3 + 6.4i along c."]}, "run_times": {"this_property": ["r²SCAN single point with independent-particle optics (10 atoms, 294 k-points, 147-point k-mesh for the optics, 158 bands, k·p interpolation between the k-points): 87 s on 4 vCPUs (AMD EPYC)."]}}